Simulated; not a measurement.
{"defect": "a dangling bond on N, backed by two Al and one Ga", "passivant": "O in place of the N", "place": "1.0 Å into the Al₀.₂₅Ga₀.₇₅N from interface 2, the N face, (000-1), of Al₀.₂₅Ga₀.₇₅N under SiO₂", "stack": "SiO₂ on the polar faces of Al₀.₂₅Ga₀.₇₅N", "series": ["one dangling bond's passivants (at H174, a dangling bond on N, backed by two Al and one Ga) in a stack of SiO₂ on the polar faces of Al₀.₂₅Ga₀.₇₅N, by the passivant", "O in place of the N on the dangling bonds in a stack of SiO₂ on the polar faces of Al₀.₂₅Ga₀.₇₅N"], "model": "The clean cell has 266 atoms and is 11.5 × 11.5 Å in the plane. It repeats 12 Å of Al₀.₂₅Ga₀.₇₅N and 13 Å of amorphous SiO₂, with no vacuum. In the plane the Al₀.₂₅Ga₀.₇₅N has r²SCAN's lattice constant of GaN (a = 3.184 Å). About a quarter of each plane's cations are Al, at random, but its band edges are an ordered alloy's. The film is one small, fully bonded network of about 2.3 g/cm³, which stands in for the glass. Interface 1 has nine Ga–O and three Al–O bonds to the film. Interface 2 has seven N–Si and four N–Ga bonds to the film, with four Ga atoms in the film beside it. Both faces' bonding was chosen by counting electrons, to fill every bond and to offset the crystal's polarisation. The cell has one threefold Al atom and three threefold O atoms. The cell began with the bonds of a model of SiO₂ on the polar faces of GaN. That is one of 48 networks that were annealed by switching bonds under a model of springs, with six H atoms on chosen sorts of site. The learned potential PET-MAD relaxed the lowest, and r²SCAN chose among eight for a low energy, a clean gap, a small field in the channel and a usual density. The cell was aged until 47 anneals and pushes with PET-MAD proposed nothing that r²SCAN put 0.01 eV lower. r²SCAN then relaxed its atoms and its period. A real interface has many local structures, and this is only one.", "method": "Plane-wave PAW DFT in our DFT code, with waves that fade out about a cutoff of 510 eV and end at 561, the one k-point (¼, ¼, ¼) and 0.01 eV of Gaussian smearing. The meta-GGA r²SCAN and the screened hybrid HSE06 each relaxed all the atoms, at a fixed lattice. The learned potential PET-MAD, which knows no charge, relaxed 12 starts of the bare defect and 17 with the passivant, and proposed their forms. Rough neutral single points, and then the relaxed states' orbitals, suggested which charges could be stable with the Fermi level between about -0.9 and 5.3 eV on HSE06's scale below. No charge past ±4 was tried, nor past ±2 in a cell that differs from the clean one only by an O atom or an added H. r²SCAN relaxed the likeliest forms, and any that were built by rule, with the charge +1, 0 or −1 when bare and +2, +1 or 0 with the passivant. HSE06 relaxed the lowest of them, and further starts. Each charge's lowest state was then solved again with a free spin and a search for lower electronic states. A charge counts only if it stays at the defect, and its periodic images are removed by this study's own solution of Komsa and Pasquarello's model for layered dielectrics. The single points are only of the charges that HSE06 holds. So small a cell can't show a shallow level. A layer's band edges are calculated apart, in the same functional on a k-mesh, and lined up by the potential at its inner atoms. They are the bulk material's, and lack a thin layer's confinement, though a monolayer's are those of the lone sheet. A crystal's have r²SCAN's shift from spin–orbit coupling, which nothing else has, and a glass's lie in the tails of its bands. No energy has vibrations or temperature.", "known_errors": "Against 10 measured activation energies of H₂'s reaction with dangling bonds and of the H's loss, with zero-point terms, HSE06 was 0.35 eV off on average (16% of their size). That missed our marks, but beat predicting no change between like cases. The others' mean misses were: HISS 0.36 eV (17%), r²SCAN 0.39 eV (18%). At the Si and Ge of a channel, its barriers counted from H₂ in the gas were on average 0.33 eV too low (21%), and its energies to free an H atom 0.48 eV too high (18%). Some of the measured barriers count from H₂ dissolved in the oxide, which could move that first error by 0.1 eV (6%) either way. Those are all in Si, SiGe, SiC or SiO₂, and no other material's, passivant's or step's energy was checked. r²SCAN's anharmonic X–H stretches were on average 2.6% from 12 measured ones, some of them on free surfaces. That failed our check, as it did no better between like cases than predicting no change. Against 10 measured levels of dangling bonds at Si and SiC under SiO₂, HSE06 was 0.58 eV off on average (28% of the gap). That failed our check, as it did no better between like cases than predicting no change. On Si its +1/0 levels were on average 0.31 eV too low (28%), and its 0/−1 levels 0.13 eV too high (12%). On SiC those of a C adatom over a second-layer C, which may not be the measured centre, were 2.01 eV too high (62%). On the hollow site, which was tried afterwards, its +1/0 level was 0.43 eV too low (13%), and its 0/−1 level 0.92 eV too high (28%). Against 46 measured levels of main-group defects in bulk crystals, placed in the middle of such stacks' channels, HSE06 gave a value for 43, and was 0.13 eV off on average (7% of the gap). That missed our marks, but beat predicting no change between like cases. Against 24 measured levels of transition metals placed likewise, HSE06 was 0.18 eV off on average (13% of the gap). That passed our check. Against 9 measured levels in insulators, which are less surely assigned, HSE06 gave a value for 7, and was 0.54 eV off on average (8% of the insulator's calculated gap), mostly too low. That missed our marks, but beat predicting no change between like cases. Against 36 measured valence offsets at insulators, HSE06 was 0.73 eV off on average (36% of their size), mostly too low. That missed our marks, but beat predicting no change between like cases. HSE06's isotropic hyperfine couplings were a median of 22% from 9 measured ones. That missed our marks, but beat predicting no change between like cases. This stack's HSE06 barrier for holes from Al₀.₂₅Ga₀.₇₅N into amorphous SiO₂, at its (0001) face, is 2.27 eV (70%) under one laboratory's measurement. A 4×4 k-mesh moved r²SCAN's formation energies of seven defects by up to 0.03 eV (about 1%) in a stack on Si that is 12 Å wide, and a Si vacancy's by 0.18 eV (about 5%) in one of 11 Å. The search for forms had one round unless the method says two, and it can miss a lower one, above all in a glass. After one round, a harder search put some charge over 0.1 eV lower in r²SCAN in 18 of 70 random defects, by 0.55 eV on average (19% of those formation energies) and up to 1.3. After two, a third round did so in 8 of 50 others, by 0.47 eV on average (23% of those formation energies) and up to 1.0. A state with fewer than two unpaired electrons had our DFT code's light search for lower electronic states, and its standard one lowered none of 180 such states. In 139 defects, VASP's r²SCAN levels on the same structures differed by 0.02 eV on average (0.8% of the first layer's HSE06 gap). In 73 cases drawn at random, a wider search from another seed found a passivated form over 0.1 eV lower in r²SCAN for 21, by up to 3.44 eV (74% of its binding energy). In 69 cases, VASP's r²SCAN binding energy on the same structures differed by 0.03 eV on average (0.5%).", "notes": ["With the passivant: None of the other charges that were tried gave HSE06 a deep level in that range. This cell can't show a shallow level."], "conventions": "Edges, levels and orbitals count from each functional's own valence edge of Al₀.₂₅Ga₀.₇₅N, where that layer comes nearest to the bare defect. A built-in field makes that edge vary with depth, which moves any energy that changes the charge. A binding energy is what it takes to remove the passivant, and a reaction energy is negative where passivation gives energy off. An energy at an edge or at mid-gap has the Fermi level there in Al₀.₂₅Ga₀.₇₅N, and each defect in its lowest held charge. Atoms keep their numbers in the clean stack, added ones follow those, and z runs across the layers. Each near atom is at its periodic image nearest the defect, so a bond may cross the cell's edge. An IAO charge is an atom's charge in our DFT code's intrinsic atomic orbitals.", "band_edges_eV": {"HSE06": {"Al₀.₂₅Ga₀.₇₅N": {"valence": 0.0, "conduction": 3.72}, "amorphous SiO₂": {"valence": -0.88, "conduction": 6.59}}, "HISS": {"Al₀.₂₅Ga₀.₇₅N": {"valence": 0.0, "conduction": 4.6}, "amorphous SiO₂": {"valence": -1.09, "conduction": 7.45}}, "TASK": {"Al₀.₂₅Ga₀.₇₅N": {"valence": 0.0, "conduction": 3.68}, "amorphous SiO₂": {"valence": -0.72, "conduction": 7.78}}, "r²SCAN": {"Al₀.₂₅Ga₀.₇₅N": {"valence": 0.0, "conduction": 2.9}, "amorphous SiO₂": {"valence": -0.59, "conduction": 5.77}}, "G₀W₀ from HSE06, in the bulk crystal, on HSE06's scale, with no like correction to the defect's levels": {"known_error": "G₀W₀'s edges aren't shown to be better than the hybrids'. It has no vertex terms or vibrations, its gap of Si is 1.41 eV, or 26% over the 1.12 measured at room temperature, and a start from r²SCAN made seven crystals' gaps 6 to 15% narrower.", "Al₀.₂₅Ga₀.₇₅N": {"valence": -0.83, "conduction": 3.65}}}, "reaction_energy_at_mid-gap_eV": {"exchanging atoms with O₂ molecules and N₂ molecules": {"HSE06": -4.59, "HISS": -4.67, "r²SCAN": -4.42}}, "effect on the gap of Al₀.₂₅Ga₀.₇₅N": {"bare, it has a deep level in the gap; with the passivant, it is neutral across the gap": ["HSE06", "HISS", "r²SCAN"]}, "lowest_held_charges_as_the_Fermi_level_rises_through_that_gap": {"bare": {"HSE06": ["0", "−1"], "HISS": ["0", "−1"], "TASK": ["0", "−1"], "r²SCAN": ["0", "−1"]}, "passivated": {"HSE06": ["0"], "HISS": ["0"], "r²SCAN": ["0"]}}, "charge_transition_levels_eV": {"bare": {"0/−1": {"HSE06": 1.78, "HISS": 2.23, "TASK": 1.32, "r²SCAN": 1.27}}, "passivated": "No deep level was found."}, "agreement_of_the_functionals": {"all_give_the_reaction_with_the_elements_one_sign": true, "all_give_one_effect_on_the_gap": true}, "bare_at_mid-gap_in_HSE06": [{"charge": "−1", "net_spin_moment_mu_B": 0, "atoms": [{"atom": "N15", "bonds_angstrom": {"Al22": 1.797, "Al30": 1.802, "Ga29": 1.847}, "bond_angles_degrees": [116.4, 119.0, 119.4], "iao_charge": -1.06, "iao_charge_in_the_clean_stack": -0.94}], "largest_move_of_a_host_atom_angstrom": {"within 5 Å": 0.22, "beyond": 0.06}, "localised_orbitals": [{"eV": 1.27, "spin": "both", "filling": 1.0, "share_on_the_near_atoms": 0.91, "largest_shares": {"N15": 0.63}}], "included_correction_for_periodic_images_eV": 0.12}], "passivated_in_HSE06": [{"charge": "0", "net_spin_moment_mu_B": 0, "atoms": [{"atom": "O267", "bonds_angstrom": {"Al22": 1.813, "Al30": 1.82, "Ga29": 1.939}, "bond_angles_degrees": [116.3, 118.2, 119.0], "iao_charge": -0.83}], "new_bonds_angstrom": {"Al22–O267": 1.81, "Ga29–O267": 1.94, "Al30–O267": 1.82}, "largest_move_of_a_host_atom_angstrom": {"within 5 Å": 0.06, "beyond": 0.04}, "included_correction_for_periodic_images_eV": 0.0, "near_atoms_angstrom": {"O267": [0.0, 0.0, 0.0], "Al22": [1.73, 0.49, 0.24], "Al30": [-1.26, 1.26, 0.38], "Ga29": [-0.49, -1.87, 0.2], "Ga60": [0.01, -0.07, 2.8], "N37": [1.82, 0.41, 2.16], "N45": [-1.33, 1.23, 2.26], "N44": [-0.5, -1.86, 2.17], "O166": [-1.29, 1.38, -2.28], "O216": [1.81, 0.9, -2.26], "N14": [-2.97, 0.73, -0.18], "N6": [2.98, -0.74, -0.59], "N9": [-0.83, 3.02, -0.1], "N1": [2.14, 2.31, -0.16], "N3": [0.86, -3.11, -0.33], "N13": [-2.27, -2.38, -0.55], "O164": [1.39, -1.66, -2.74]}}], "charges_tried_and_not_held_with_the_passivant": {"HSE06": {"+2": "the charge or a change of bonds went elsewhere in the stack", "+1": "an electron lay in the stack's own empty states, wholly or in part"}, "r²SCAN": {"+2": "a hole lay in the stack's own filled states, wholly or in part", "+1": "a hole lay in the stack's own filled states, wholly or in part"}}, "run_times": ["r²SCAN relaxation in our DFT code, 9 runs (265 to 266 atoms): 43 to 494 s each on 16 vCPUs (AMD EPYC, Intel Xeon).", "search of the defect's forms with the learned potential PET-MAD, 2 runs (265 atoms): 186 to 288 s each on 16 vCPUs (AMD EPYC).", "r²SCAN single point with a search for lower states in our DFT code, 6 runs (265 to 266 atoms): 146 to 716 s each on 16 vCPUs (AMD EPYC, Intel Xeon).", "r²SCAN rough single points on the proposed forms in our DFT code, 3 runs (265 atoms): 46 to 331 s each on 16 vCPUs (Intel Xeon).", "HSE06 relaxation in our DFT code, 2 runs (265 to 266 atoms): 24 to 25 s each on one H100.", "HSE06 single point with a search for lower states in our DFT code, 4 runs (265 to 266 atoms): 35 to 56 s each on one H200.", "HSE06 relaxation in our DFT code, 3 runs (265 atoms): 359 to 5,057 s each on 32 vCPUs (AMD EPYC, Intel Xeon).", "HSE06 relaxation in our DFT code, 3 runs (265 atoms): 379 to 1,121 s each on 16 vCPUs (AMD EPYC, Intel Xeon).", "HISS single point with a search for lower states in our DFT code, 2 runs (265 atoms): 50 to 69 s each on one H200.", "HISS single point with a search for lower states in our DFT code, 2 runs (265 to 266 atoms): 54 to 73 s each on one H100.", "TASK single point with a search for lower states in our DFT code, 3 runs (265 to 266 atoms): 122 to 253 s each on 16 vCPUs (AMD EPYC).", "HSE06 single point with a search for lower states in our DFT code (265 atoms): 37 s on one H100."]}